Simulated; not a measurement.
{"formula": "MnRh2O4", "space_group": "Fd-3m", "property": "phonon spectrum", "method": {"name": "harmonic phonons by finite displacements in r²SCAN+U", "program": "The DFT code for the forces and phonopy 4.13 for the interpolation, with our own scripts for the force constants and sums", "known_error": "In our tests of r²SCAN on magnetic insulators, mostly with a U, the highest optical frequency at Γ, without any longitudinal shift, was typically 1% from the measured one and at worst 35% (17 crystals), and the entropy, which lacks the spins' part, up to 22% too low (4)."}, "notes": ["The force constants are from frozen waves at 3 distinct wavevectors, on a superlattice that is at least 12 Å across.", "The LO–TO splitting is from Born charges and ε∞ found by perturbation theory with PBEsol+U, on the crystal as relaxed in PBEsol+U, with a U of 3.9 eV on Mn, so the longitudinal modes and the highest frequency are less sure than the rest.", "The sums over the modes are given whether or not the crystal survives to each temperature, and leave out anharmonicity, thermal expansion and the spins' part.", "An instability between the calculated wavevectors could be missed, as could a weak one to a uniform strain.", "The Debye temperature is that of a Debye spectrum with the same mean frequency, and can lie far from the usual one, which rests on the sound waves.", "The dispersion's lines are in the reciprocal axes of the conventional cell, and run from Γ up to the wave that doubles the primitive cell. A point with * is interpolated, which is least sure for the lowest branches, and can make a real mode imaginary. At ζ = 0 the longitudinal modes have their shift for that direction.", "The remaining notes are on the crystal's structure and ground state.", "In our tests on oxides, the gap in r²SCAN with a U missed measured ones by 0.5 eV on average, and was about as often too wide as too narrow.", "r²SCAN+U can choose the wrong magnetic order, or give one to a crystal that really has none."], "values": {"has_imaginary_modes": false, "highest_frequency_cm-1": 611, "optical_frequencies_at_gamma_cm-1": [174, 174, 174, 178, 178, 178, 186, 186, 186, 282, 282, 302, 302, 302, 378, 447, 447, 459, 459, 459, 468, 468, 468, 474, 474, 494, 494, 494, 514, 514, 514, 538, 538, 538, 553, 553, 553, 586, 602], "frequencies_at_zone_boundary_cm-1": {"L": [83, 83, 124, 124, 156, 161, 186, 186, 195, 196, 223, 223, 229, 229, 234, 293, 293, 348, 434, 440, 440, 442, 442, 480, 480, 491, 491, 498, 508, 508, 516, 516, 523, 529, 546, 546, 548, 548, 552, 583, 595, 611], "X": [114, 114, 117, 117, 168, 168, 176, 176, 212, 212, 222, 222, 222, 222, 240, 240, 313, 313, 429, 429, 448, 448, 460, 460, 493, 493, 495, 495, 497, 497, 523, 523, 528, 528, 532, 532, 559, 559, 577, 577, 589, 589]}, "dispersion_cm-1": {"(ζ, 0, 0)": {"ζ = 0": [0, 0, 0, 174, 174, 174, 178, 178, 178, 186, 186, 192, 282, 282, 302, 302, 304, 378, 447, 447, 459, 459, 459, 468, 468, 468, 474, 474, 494, 494, 494, 514, 514, 538, 538, 538, 543, 553, 553, 586, 596, 602], "ζ = 1/2*": [61, 61, 111, 147, 147, 174, 183, 183, 187, 190, 198, 198, 263, 269, 274, 274, 301, 349, 435, 440, 442, 449, 449, 472, 485, 486, 486, 492, 505, 505, 511, 511, 515, 533, 539, 539, 555, 555, 556, 579, 594, 604], "ζ = 1": [114, 114, 117, 117, 168, 168, 176, 176, 212, 212, 222, 222, 222, 222, 240, 240, 313, 313, 429, 429, 448, 448, 460, 460, 493, 493, 495, 495, 497, 497, 523, 523, 528, 528, 532, 532, 559, 559, 577, 577, 589, 589]}, "(ζ, ζ, 0)": {"ζ = 0": [0, 0, 0, 174, 174, 174, 178, 178, 178, 186, 186, 192, 282, 282, 302, 302, 304, 378, 447, 447, 459, 459, 459, 468, 468, 468, 474, 474, 494, 494, 494, 514, 514, 538, 538, 538, 543, 553, 553, 586, 596, 602], "ζ = 1/2*": [77, 86, 130, 135, 168, 169, 169, 182, 187, 189, 196, 221, 226, 265, 276, 277, 278, 338, 432, 438, 438, 452, 452, 471, 473, 483, 497, 504, 506, 508, 515, 523, 524, 524, 541, 542, 546, 550, 562, 582, 593, 604], "ζ = 1": [114, 114, 117, 117, 168, 168, 176, 176, 212, 212, 222, 222, 222, 222, 240, 240, 313, 313, 429, 429, 448, 448, 460, 460, 493, 493, 495, 495, 497, 497, 523, 523, 528, 528, 532, 532, 559, 559, 577, 577, 589, 589]}, "(ζ, ζ, ζ)": {"ζ = 0": [0, 0, 0, 174, 174, 174, 178, 178, 178, 186, 186, 192, 282, 282, 302, 302, 304, 378, 447, 447, 459, 459, 459, 468, 468, 468, 474, 474, 494, 494, 494, 514, 514, 538, 538, 538, 543, 553, 553, 586, 596, 602], "ζ = 1/4*": [44, 44, 105, 153, 153, 165, 174, 187, 187, 195, 195, 198, 265, 265, 281, 294, 294, 359, 438, 438, 442, 451, 451, 474, 474, 484, 484, 487, 506, 508, 508, 512, 512, 538, 540, 540, 551, 551, 553, 579, 596, 607], "ζ = 1/2": [83, 83, 124, 124, 156, 161, 186, 186, 195, 196, 223, 223, 229, 229, 234, 293, 293, 348, 434, 440, 440, 442, 442, 480, 480, 491, 491, 498, 508, 508, 516, 516, 523, 529, 546, 546, 548, 548, 552, 583, 595, 611]}}, "density_of_states": {"bin_width_cm-1": 40, "percent_of_modes": [0, 2, 3, 5, 13, 7, 6, 4, 2, 0, 5, 12, 16, 15, 7, 1]}, "mean_frequency_cm-1": 377, "mean_frequency_by_element_cm-1": {"Mn": 194, "Rh": 258, "O": 482}, "debye_temperature_of_the_mean_frequency_K": 723, "widest_gap_cm-1": 50, "branch_groups": [{"branches": 18, "range_cm-1": [0, 378], "kinetic_energy_percent": {"Rh": 56, "Mn": 32, "O": 12}}, {"branches": 24, "range_cm-1": [428, 611], "kinetic_energy_percent": {"O": 91}}], "zero_point_energy_meV_per_atom": 70.1, "vibrational_free_energy_meV_per_atom": {"50 K": 70, "100 K": 69, "200 K": 62, "298 K": 48, "600 K": -31, "1000 K": -190}, "vibrational_entropy_J_per_K_mol_atoms": {"50 K": 0.8, "100 K": 3.5, "200 K": 10.4, "298 K": 17.0, "600 K": 31.8, "1000 K": 44.0}, "isochoric_heat_capacity_J_per_K_mol_atoms": {"50 K": 2.0, "100 K": 6.3, "200 K": 14.1, "298 K": 18.6, "600 K": 23.1, "1000 K": 24.2}, "isochoric_specific_heat_at_298_K_J_per_g_K": 0.402, "mean_on_site_force_constant_N_per_m": {"Mn": 143, "Rh": 499, "O": 230}, "rms_displacement_along_one_axis_at_298_K_Å": {"Mn": 0.077, "Rh": 0.057, "O": 0.072}, "rms_displacement_along_one_axis_at_0_K_Å": {"Mn": 0.042, "Rh": 0.029, "O": 0.05}}, "structure": {"origin_choice": 2, "cell": {"a": 8.634}, "sites": [["Mn", "8a", 0.125, 0.125, 0.125], ["Rh", "16d", 0.5, 0.5, 0.5], ["O", "32e", 0.2627, 0.2627, 0.2627]], "relaxed_in": "r²SCAN+U (U = 1.7 eV on Mn)", "starting_structure": "a calculated one from the Materials Project"}, "ground_state": {"method": "r²SCAN+U", "program": "dft", "energy_above_hull_meV_per_atom": 0, "magnetic_order": "antiferromagnetic"}, "notes_on_the_results": {"notes": ["The optical frequencies at Γ are without the shift of the longitudinal modes, which takes none above the highest.", "The zone's boundary is listed only where a wave doubles the cell. The softest mode there has 66% of its kinetic energy on Rh, 21% on O and 13% on Mn, and moves the atoms mostly across the wavevector.", "The forces are those of its calculated antiferromagnetic order at 0 K."]}, "run_times": {"this_property": ["r²SCAN+U single point (14 atoms, 6×6×6 k-mesh, spin-polarised): 25 s on 4 vCPUs (AMD EPYC).", "r²SCAN+U single point, 14 runs (spin-polarised): from 17 s (14 atoms, 6×6×6 k-mesh) to 84 s (28 atoms, 108 k-points) on 16 vCPUs (AMD EPYC), summing to 13 min.", "PBEsol+U single point, 2 runs (14 atoms, spin-polarised): 10 s (4×4×4 k-mesh) and 23 s (6×6×6 k-mesh) on 4 vCPUs (Intel Xeon).", "PBEsol+U relaxation (14 atoms, 5×5×5 k-mesh, spin-polarised, 5 steps): 12 s on 4 vCPUs (AMD EPYC 9R45).", "PBEsol+U single point with band energies, 3 runs (14 atoms, 6×6×6 k-mesh, spin-polarised): from 13 s (bands at 26 k-points) to 32 s (bands at 47 k-points) on 4 vCPUs, summing to 67 s.", "PBEsol+U DFPT permittivity and Born charges with their ground state (14 atoms, 5×5×5 k-mesh, 6×6×6 k-mesh for the field's response in a reduced basis, spin-polarised): 3.4 min on 4 vCPUs (Intel Xeon Platinum 8488C).", "phonopy, phonon spectrum and thermal properties from given force constants (14 atoms): 3 s on 4 vCPUs (AMD EPYC).", "phonopy, phonon density of states from given force constants (14 atoms): 3 s on 4 vCPUs (AMD EPYC).", "phonopy, phonon dispersion from given force constants (14 atoms): 3 s on 4 vCPUs (AMD EPYC).", "Together these used 3.9 vCPU-hours."]}}